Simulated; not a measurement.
{"formula": "Ca8Au2In", "space_group": "C2/m", "property": "Bader charges", "method": {"name": "r²SCAN, with Bader's analysis of the density", "program": "our DFT code", "known_error": "In our tests on over 100 crystals, our DFT code's and VASP's mean charges of an element differed by 0.01 e in the median, and by about 0.3 e at most, in perchlorates, where our DFT code's match a calculation with all the electrons."}, "notes": ["Sites are numbered by element in the order of the structure's list, and are given only where an element's atoms differ by 0.05 e or more.", "A Bader charge is not an oxidation state: in a salt it's usually smaller, and in an alloy it also counts how the atoms share the space.", "Our own script averages the atoms' charges, and gives any maximum of the density on a bond between two like atoms of a non-metal or metalloid to those atoms.", "Electrons between the atoms, as in an electride, count as an atom's unless the density has a maximum there.", "The values leave out spin–orbit coupling."], "structure": {"cell": {"a": 9.366, "b": 13.733, "c": 5.708, "beta": 104.11}, "sites": [["Ca", "4g", 0, 0.2422, 0], ["Ca", "4i", 0.3736, 0, 0.1919], ["Ca", "8j", 0.1936, 0.1304, 0.5831], ["Au", "4h", 0, 0.3174, 0.5], ["In", "2a", 0, 0, 0]], "relaxed_in": "r²SCAN", "starting_structure": "a calculated one from the Alexandria database"}, "values": {"mean_charges_e": {"Ca": 1.18, "Au": -3.22, "In": -3.01}, "charges_of_unlike_sites_e": {"Ca1": 1.21, "Ca2": 1.21, "Ca3": 1.15}, "mean_basin_volumes_Å3": {"Ca": 19.6, "Au": 63.0, "In": 73.7}}, "ground_state": {"method": "r²SCAN", "program": "our DFT code", "energy_above_hull_meV_per_atom": 56, "magnetic_order": "none"}, "run_times": {"this_property": ["Our DFT code, r²SCAN single point with Bader charges (11 atoms, 270 k-points): 24 s on 16 vCPUs (AMD EPYC)."]}}